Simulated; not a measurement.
{"formula": "LiCa7Ge3H3", "space_group": "Pnma", "property": "point defect", "of": {"defect": "Li on Ca's site", "site": ["Ca", "8d", 0.1847, 0.119, 0.5457]}, "method": {"name": "r²SCAN supercell at one k-point, searched from several starting structures in PBEsol, corrected for its size, and set against HSE06's band edges", "program": "VASP 6.6.1, with our DFT code for the band edges and the permittivity, and pydefect 0.10.1 for the correction"}, "notes": ["Only the nearest neighbours are listed, so longer bonds may be left out."], "caution": "Some of these results are doubtful; see the notes after them.", "structure": {"cell": {"a": 9.822, "b": 13.714, "c": 8.727}, "sites": [["Li", "4c", 0.135, 0.25, 0.2443], ["Ca", "4c", 0.3838, 0.25, 0.8047], ["Ca", "8d", 0.0892, 0.1101, 0.945], ["Ca", "8d", 0.1135, 0.6105, 0.6698], ["Ca", "8d", 0.1847, 0.119, 0.5457], ["Ge", "4c", 0.3929, 0.25, 0.4235], ["Ge", "8d", 0.1317, 0.5251, 0.2875], ["H", "4c", 0.0234, 0.25, 0.4597], ["H", "4c", 0.1334, 0.25, 0.748], ["H", "4c", 0.2479, 0.25, 0.0408]], "relaxed_in": "r²SCAN", "starting_structure": "a calculated one from the Materials Project"}, "values": {"host_band_gap_eV": 1.24, "stable_charges": [0, -1], "further_charges_may_be_stable": true, "transition_levels": [{"charges": "0/-1", "above_valence_band_eV": null, "below_conduction_band_eV": null}], "formation_energy_with_fermi_level_at_valence_band_top_eV": {"0": null, "-1": 0.82}, "formation_energy_with_fermi_level_in_mid_gap_eV": 0.2, "growth_for_these_energies": {"favours_the_defect": "most", "chemical_potentials_from_elements_at_0_K_eV": {"Li": -0.27, "Ca": -0.64}, "in_equilibrium_with": ["H₂ gas at 1000 K and 1 bar", "solid Ca₂Ge from the Materials Project", "solid Li₂CaGe from OQMD"]}, "opposite_growth": {"chemical_potentials_from_elements_at_0_K_eV": {"Li": -0.01, "Ca": 0.0}, "in_equilibrium_with": ["elemental Ca", "solid Ca₂Ge from the Materials Project", "solid CaH₂ from the Materials Project"], "adds_to_formation_energy_eV": 0.38}}, "ground_state": {"method": "r²SCAN", "program": "our DFT code", "energy_above_hull_meV_per_atom": 0, "magnetic_order": "none"}, "notes_on_the_results": {"notes": ["Charges from +1 to −1 were calculated, in a supercell of 112 atoms whose images lie 13.1 Å apart. There, at one mean-value k-point, away from Γ, VASP relaxed twelve defect structures with PBEsol, and then, with r²SCAN, the best at each charge that the defect held. A relaxation stops, often at its first step in the second functional, once it is predicted to gain under 4 meV more in the first or 8 meV in the second, and that gain is counted. One that runs out of steps may have up to 50 meV left. The size correction (after Kumagai and Oba) uses a static permittivity of 21 to 31 by axis. Of three sites it is on the one that is lowest at a charge of −1, by 0.15 and 0.23 eV in PBEsol. Its other charges were started only there, and on another site its levels may differ. Of the four sites that Ca has, only three were calculated.", "Aligned by the mean electrostatic potential, HSE06's valence-band top lies 0.16 eV below r²SCAN's, and its conduction-band bottom 0.10 eV above r²SCAN's, whose gap is 0.99 eV with the supercell's settings. Unless it is said below, a deep level stays put while those edges move, so its depth changes by that edge's shift.", "The level (0/−1) isn't settled: at a charge of 0, not every starting structure settled in the search for a distortion that traps its hole. It isn't known whether the defect can turn positive.", "At a charge of −1, it has 3 Ge at 2.65 to 2.85 Å, 1 Li at 3.17 Å and 2 H at 3.19 Å, where Ca had 2 H at 2.51 to 2.57 Å, 3 Ge at 2.92 to 3.06 Å and 1 Li at 3.22 Å, and lies 0.6 Å off the site.", "These further numbers aren't settled. With a calculated band mass of 3 free-electron masses, a hydrogen-like model would bind the hole at a charge of 0 by roughly 0.064 eV.", "These numbers aren't settled, and are only for information. With the Fermi level at the valence-band top, the formation energy came out at 2.84 eV at a charge of +1 and 0.76 eV or less at 0. A bound isn't a run's energy, but that of the next charge with a weakly bound carrier added.", "H₂ is taken as no richer than at 1000 K and 1 bar, and all else is at 0 K. With the Fermi level less than 0.42 eV below the conduction-band bottom its energy is below zero, so it would form until it had pushed the Fermi level back.", "The remaining notes are on the crystal's structure and ground state.", "At its size, the gap in r²SCAN is typically 20 to 40% too narrow, by our tests, and can be under half the real one."], "on_the_method": {"known_error": "This sort of defect wasn't checked systematically, but donors' levels deeper than 0.1 eV were 0.4 eV from measured ones on average, and anion vacancies' 0.6 eV; formation energies were 0.5 eV off for Schottky and Frenkel pairs, nearly all in halides, and a like calculation of neutral oxygen vacancies was 0.8 eV off."}}, "run_times": {"this_property": ["Our DFT code, r²SCAN single point (56 atoms, 8 k-points): 48 s on 4 vCPUs (Intel Xeon).", "Our DFT code, HSE06 single point with band energies (56 atoms, 4 k-points, bands at 1 k-point): 3.8 min on 32 vCPUs (Intel Xeon).", "Our DFT code, r²SCAN single point with band energies (56 atoms, 24 k-points, bands at 4 k-points): 18 s on 16 vCPUs (AMD EPYC).", "Our DFT code, r²SCAN DFPT Γ-point phonons, permittivity and Born charges with their ground state (56 atoms, 24 k-points, further k-points of its own for the field's response): 9.5 min on 16 vCPUs (AMD EPYC).", "pydefect, finite-size charge corrections, 15 runs: 2 to 6 s each on 4 vCPUs, summing to 39 s.", "Its runs, timed or not, include those on the perfect crystal, and any on an element, but not those behind its hull of competing phases."]}}